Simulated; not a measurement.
{"step": "HCO* → CH* + O*", "face": "Ru(10-11)", "about": "Part of a network of reactions for the thermal atomic layer deposition of Ru on itself. The slab was cut from the crystal at rev-vdW-DF2's lattice (a = 2.711, c = 4.276 Å), and is 6.5 Å thick, with its lowest 50% of atoms held. In rev-vdW-DF2 its surface energy is 10% above that of the lowest face that was tried, (0001). In rev-vdW-DF2's tests of this slab with Cl, CO and an adatom, a finer k-mesh than the energies' moved an energy of adsorption by up to 0.02 eV (1.0%), a wider cell (where the site was the same) by 0.008 eV (0.4%), and more held layers by 0.09 eV (4.8%), where the percentages are of those energies' mean size.", "method": "Plane-wave PAW DFT in our DFT code. rev-vdW-DF2 made the structures and vibrations, from starts that learned potentials proposed, and r²SCAN+rVV10, optB88-vdW and RPBE are single points on those structures. optB88-vdW is close kin to rev-vdW-DF2, so their agreement shows little, and RPBE has no dispersion, so it binds large fragments too weakly. A star marks what is adsorbed. Each fragment is alone in its cell on a clean face, where a film that grows is crowded and rough. Energies are electronic, with no zero-point energy unless they say so. The slab is Ru56, with its lowest 28 atoms held, in a cell of 0.93 nm² by 22.5 Å, with a dipole correction. Its k-mesh is 2×2 shifted for structures and 3×3 for energies, which are extrapolated from a Gaussian smearing of 0.2 eV. Each energy had a search for lower electronic states. rev-vdW-DF2's also tested for a magnet, and the other methods have spin only where it found one. Wavenumbers are with the slab held still, so by the reduced mass the stretch of a bond to one of its atoms is too low, by up to about half where that atom is much the lighter. Reactants and products are each at their lowest found, and apart, from runs that aren't among those timed here. Atoms count as bonded within 1.22 times the sum of their covalent radii plus 0.1 Å, and hollows of different stacking aren't told apart.", "search": "The learned potential PET-MAD began 18 scans and 40 guesses with the bonds half made, and refined the lowest, which it also tried at 24 other places. Another learned potential climbed from 32 copies of the lowest tops. DFT tried 2 of the lowest paths, and a lower one may exist. Moves between sites and conformers are taken to be faster than the step. One calculator jumped between all these structures, which is the likely cause of any warning on its trajectory's energy.", "known_errors": ["Against 15 barriers of small molecules on Ru, Rh, Ir and NiAl, derived from measurements (three are those of functionals that match molecular beams, one of them RPBE), the mean absolute error was 0.41 eV (46% of the mean size) in rev-vdW-DF2, 0.50 (55%) in r²SCAN+rVV10, 0.35 (39%) in optB88-vdW and 0.16 (18%) in RPBE. On average rev-vdW-DF2 put the 7 from the gas 0.56 eV (77%) too low, the 5 splittings on the surface 0.29 eV (31%) too low and the 3 recombinations 0.28 eV (22%) too high. In rev-vdW-DF2, 29 differences between them of over 0.2 eV (0.87 on average) were 58% off, and 86% had the right sign. So rev-vdW-DF2 missed our pass mark (0.2 eV and 25%, with differences under 50% off and 85% right in sign). RPBE met it. Trends between faces are barely tested. No measured case had a halogen, a precursor or a large ligand, or was on Mo or a silicide.", "A random 162 steps were searched again on PET-MAD alone, about three times as hard and from another seed. In rev-vdW-DF2 its top was over 0.1 eV lower (about 14% of a typical barrier) in 24, and that much higher in 11. Only 10 of the lower ones were converged saddles that lead to the products, and those were at most 0.5 eV lower.", "As a test of the program alone, VASP made r²SCAN+rVV10 single points on the same structures for 1099 steps of smaller fragments without spin. Its barriers differed from our DFT code's by a mean 0.004 eV (0.6% of their mean size), and by at most 0.03."], "outcome": "The top is a saddle that was converged on DFT's forces, with a negative curvature along its mode. DFT relaxations from its two sides gave the structures before and after it. Those could stop at 0.05 eV/Å, so either may be a shelf and no true minimum.", "top_above_the_reactants_eV": {"rev-vdW-DF2": 0.57, "r²SCAN+rVV10": 0.6, "optB88-vdW": 0.56, "RPBE": 0.59, "range": "0.04 eV, 7% of their mean size (0.04 eV without RPBE)"}, "reaction_energy_eV": {"rev-vdW-DF2": -1.33, "r²SCAN+rVV10": -1.44, "optB88-vdW": -1.26, "RPBE": -1.3, "range": "0.18 eV, 14% of their mean size (0.18 eV without RPBE)", "signs": "agree"}, "rates": {"about": "By transition-state theory, at kT/h over the highest in free energy of the top and the two sides, with no tunnelling, diffusion or count of equivalent paths. Where two fragments meet, a constant is per site, and is to be multiplied by both coverages. The adsorbate's atoms vibrate harmonically on a rigid slab, with imaginary modes and those under 50 cm⁻¹ raised to that, which understates the entropy of what is loosely bound.", "°C": [200, 300, 400], "forward": {"rev-vdW-DF2_zero_point_change_to_the_top_eV": -0.04, "rev-vdW-DF2_prefactor_over_the_top_at_300_°C_per_s": "8.4e+12", "log10_rate_constant_per_s": {"rev-vdW-DF2": [7.3, 8.3, 9.1], "r²SCAN+rVV10": [6.9, 8.0, 8.8], "optB88-vdW": [7.4, 8.4, 9.1], "RPBE": [7.1, 8.1, 8.9], "range": [0.5, 0.4, 0.3], "range_without_RPBE": [0.5, 0.4, 0.3]}}, "backward": {"rev-vdW-DF2_zero_point_change_to_the_top_eV": 0.0, "rev-vdW-DF2_prefactor_over_the_top_at_300_°C_per_s": "8.1e+12", "log10_rate_constant_per_s": {"rev-vdW-DF2": [-7.3, -3.7, -1.2], "r²SCAN+rVV10": [-8.8, -5.0, -2.3], "optB88-vdW": [-6.4, -3.0, -0.6], "RPBE": [-7.3, -3.7, -1.2], "range": [2.4, 2.0, 1.7], "range_without_RPBE": [2.4, 2.0, 1.7]}}}, "in_rev-vdW-DF2": {"apart": {"HCO*": "C to 2 Ru; O to 2 Ru", "CH*": "C to 4 Ru", "O*": "O to 3 Ru"}, "along_the_path": {"before": {"eV_against_the_top_on_the_structures_mesh": -0.53, "parting_C1–O3_Å": 1.39, "bonded": "C to 2 Ru; O to 2 Ru"}, "top": {"eV_against_the_top_on_the_structures_mesh": 0.0, "parting_C1–O3_Å": 1.9, "bonded": "C to 2 Ru; O to 2 Ru"}, "after": {"eV_against_the_top_on_the_structures_mesh": -1.34, "parting_C1–O3_Å": 4.14, "bonded": "C to 3 Ru; O to 3 Ru"}}, "at_the_top": {"bonds_to_the_slab_Å": {"C1–Ru(s)": [1.99, 1.99], "O3–Ru(s)": [1.97, 1.97]}, "own_bonds_Å": {"C1–H2": 1.1}, "bader_charge_e": -0.98, "bader_charges_e": {"C1": -0.29, "H2": 0.1, "O3": -0.79}, "work_function_eV": {"clean": 5.2, "with_it": 5.13}, "d_band_centre_of_the_bonded_atoms_when_clean_eV": -1.38, "largest_move_of_a_slab_atom_Å": 0.12, "wavenumbers_cm-1": "491i 202 390 423 473 600 683 915 3042", "structure_Å": "C1 0.00 0.00 1.21; H2 0.11 0.00 2.30; O3 -1.89 0.00 1.36; Ru(s) 0.33 1.35 -0.22; Ru(s) 0.32 -1.35 -0.21; Ru(s) -2.32 -1.43 0.09; Ru(s) -2.32 1.44 0.09"}}, "run_times": ["a search for a fragment's poses with the learned potential PET-MAD (59 atoms): 141 s on 16 vCPUs (Intel Xeon).", "a search for a step's saddles with the learned potential PET-MAD (59 atoms): 719 s on 16 vCPUs (AMD EPYC).", "rev-vdW-DF2 search for a saddle and its ends in our DFT code, with the learned potential PET-MAD choosing the steps (59 atoms): 501 s on 16 vCPUs (AMD EPYC).", "rev-vdW-DF2 relaxation of a slab in our DFT code (56 atoms): 27 s on 16 vCPUs (AMD EPYC).", "rev-vdW-DF2 single point on a slab in our DFT code, with a search for lower electronic states, 3 runs (56 to 59 atoms): 19 to 270 s each on 16 vCPUs (AMD EPYC).", "r²SCAN+rVV10 single point on a slab in our DFT code, with a search for lower electronic states, 2 runs (56 to 59 atoms): 134 to 246 s each on 16 vCPUs (AMD EPYC, Intel Xeon).", "optB88-vdW single point on a slab in our DFT code, with a search for lower electronic states, 2 runs (56 to 59 atoms): 37 to 45 s each on 16 vCPUs (AMD EPYC).", "RPBE single point on a slab in our DFT code, with a search for lower electronic states, 2 runs (56 to 59 atoms): 28 to 65 s each on 16 vCPUs (AMD EPYC, Intel Xeon).", "searches for saddles and their ends with a learned potential, and not DFT (59 atoms): 11 s on one shared H100.", "rev-vdW-DF2 force constants of an adsorbate by finite differences in our DFT code (59 atoms): 358 s on 16 vCPUs (Intel Xeon)."]}